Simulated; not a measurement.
{"formula": "Y2Pt2O7", "space_group": "Fd-3m", "property": "relaxed structure and formation energy", "method": {"name": "r²SCAN", "program": "our DFT code", "known_error": "On oxides and halides in our tests, it missed measured formation enthalpies by 0.07 eV per atom and volumes by 1% on average. Its competing phases and elements may have used one too. Put on one zero, their energies agreed within 0.13 meV per atom in nine of ten, but about one magnetic run in fifty ended in another state."}, "notes": ["A learned potential took the relaxation's first steps, and DFT finished it. No distortion of lower symmetry was looked for, except any that an order of spins or orbitals brings, so the crystal may be unstable against one.", "The values with spin–orbit coupling rest on a further run, with no atom moved. All the others leave it out. In our tests on six compounds, our DFT code and VASP differed by 0.01 eV per atom on average in the coupling's effect on the formation energy.", "The hull is built from a list of measured and predicted phases of these elements, in the same method. Most of those were relaxed by a learned potential and then loosely by DFT, which in a few left the potential's cell as it was.", "In our tests the cohesive energies of 22 transition metals missed by 0.4 eV per atom on average, and a compound carries its elements' errors in proportion.", "A label such as O1 counts that element's sites, in the structure's order.", "The formation energy is relative to hcp Y (ferromagnetic in r²SCAN, unlike the real metal; the moments lower that metal by about 40 meV per Y atom), fcc Pt and O₂ molecules.", "Our list of phases has no other structure of this formula, so none was compared.", "The relaxed crystal is itself among the listed phases, one from the Materials Project.", "In our tests on compounds of Rh, Ir, Pd, Pt or Au with oxygen or a halogen, the gap in r²SCAN was typically 30 to 50% narrower than HSE06's, which may itself be too wide."], "values": {"formation_energy_eV_per_atom": -2.247, "energy_above_hull_meV_per_atom": 0, "cohesive_energy_eV_per_atom": 5.84, "band_gap_eV": 1.82, "gap_is_direct": false, "least_direct_gap_eV": 2.23, "density_g_per_cm3": 8.55, "volume_Å3_per_atom": 12.01, "magnetic_order": "none", "formation_energy_with_spin_orbit_eV_per_atom": -2.261, "band_gap_with_spin_orbit_eV": 1.76, "least_direct_gap_with_spin_orbit_eV": 1.97, "dimensions_of_bonding": 3, "is_polar": false, "nearest_neighbours_Å": {"Pt–O": 2.02, "Y–O": 2.21}, "neighbours": {"Y": "8 O (2 at 2.21 and 6 at 2.43 Å) [distorted YO₈ cube]", "Pt": "6 O at 2.02 Å [PtO₆ octahedron, angles 80 to 100°]", "O1": "4 Y at 2.21 Å", "O2": "2 Pt at 2.02 Å (126° apart) and 2 Y at 2.43 Å"}, "shortest_distances_of_other_pairs_Å": {"Y–Y": 3.6, "Y–Pt": 3.6, "Pt–Pt": 3.6}, "lowest_mixture_of_other_formulas": [{"formula": "Y5Pt2O12", "space_group": "C2/m", "share_of_atoms": 0.648, "formation_energy_eV_per_atom": -2.797, "structure_is_from": "Alexandria"}, {"formula": "PtO2", "space_group": "Pnnm", "share_of_atoms": 0.273, "formation_energy_eV_per_atom": -0.625, "structure_is_from": "the Materials Project"}, {"formula": "YPt2O4", "space_group": "I4_1/a", "share_of_atoms": 0.08, "formation_energy_eV_per_atom": -1.819, "structure_is_by_analogy": true}], "energy_above_that_mixture_meV_per_atom": -120}, "structure": {"origin_choice": 2, "cell": {"a": 10.185}, "sites": [["Y", "16c", 0, 0, 0], ["Pt", "16d", 0.5, 0.5, 0.5], ["O", "8a", 0.125, 0.125, 0.125], ["O", "48f", 0.4102, 0.125, 0.125]], "relaxed_in": "r²SCAN", "before_relaxation": {"source": "a calculated one from the Materials Project", "space_group": "Fd-3m", "origin_choice": 2, "cell": {"a": 10.195}, "sites": [["Y", "16c", 0, 0, 0], ["Pt", "16d", 0.5, 0.5, 0.5], ["O", "8a", 0.125, 0.125, 0.125], ["O", "48f", 0.4096, 0.125, 0.125]]}}, "notes_on_the_results": {"notes": ["Through its 8 O, Y shares edges with 6 Y and 6 Pt. Through its 6 O, Pt shares edges with 6 Y, and corners with 6 Pt (Pt–O–Pt 126°).", "No moments survive from a start with parallel spins.", "The band gap is indirect, from X to Γ. The least direct gap lies at a point near k = (0.33, 0, 0). Here k is in the reciprocal axes of the conventional cell."]}, "run_times": {"relaxation_and_ground_state": ["The learned potential PET-MAD, first guess at the structure, which DFT may not use (22 atoms): 9 s on 4 vCPUs (AMD EPYC).", "Our DFT code, r²SCAN single point, 3 runs (22 atoms): from 7 s (3×3×3 k-mesh) to 15 s (4×4×4 k-mesh, spin-polarised) on 4 vCPUs (AMD EPYC), summing to 33 s.", "Our DFT code, r²SCAN relaxation (22 atoms, 4×4×4 k-mesh, 5 steps): 11 s on 4 vCPUs (AMD EPYC).", "Our DFT code, r²SCAN single point with band energies, 2 runs (22 atoms, 4×4×4 k-mesh): 11 s (bands at 11 k-points) and 18 s (bands at 21 k-points) on 4 vCPUs (AMD EPYC).", "Our DFT code, r²SCAN+SOC single point with band energies (22 atoms, 3×3×3 k-mesh, bands at 9 k-points): 12 s on 16 vCPUs (AMD EPYC).", "Together these used 8.7 vCPU-minutes."]}}